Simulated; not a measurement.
{"formula": "CoMn2SiO4", "space_group": "Cm", "property": "band gap", "method": {"name": "HSE06, without phonons or spin–orbit coupling", "program": "dft", "known_error": "In our tests on 44 magnetic insulators of 3d metals, HSE06 missed the measured gap, mostly an edge of absorption, by 0.7 eV on average, and was usually too wide."}, "notes": ["Whether the gap is direct is judged in the zone of the magnetic cell, which is twice as large as the crystal's primitive cell and folds its bands.", "The remaining notes are on the crystal's structure and ground state.", "r²SCAN+U can choose the wrong magnetic order, or give one to a crystal that really has none."], "caution": "The crystal's structure or ground state is in some doubt; see the notes after the results.", "structure": {"cell": {"a": 7.141, "b": 6.861, "c": 5.102, "beta": 128.57}, "sites": [["Co", "2a", 0, 0, 0], ["Mn", "4b", 0.0754, 0.2159, 0.6561], ["Si", "2a", 0.5806, 0, 0.1504], ["O", "2a", 0.5943, 0, 0.4814], ["O", "2a", 0.8579, 0, 0.2771], ["O", "4b", 0.4464, 0.1927, 0.9133]], "relaxed_in": "r²SCAN+U (U = 2.3 eV on Co and 1.7 eV on Mn)", "starting_structure": "a calculated one from the Alexandria database"}, "values": {"band_gap_eV": 1.4, "gap_type": "indirect", "least_direct_gap_eV": 1.69, "sizes_of_the_largest_moments_within_atomic_spheres_μB": {"Mn": 4.04, "Co": 1.81}}, "ground_state": {"method": "r²SCAN+U", "program": "dft", "energy_above_hull_meV_per_atom": 372, "band_gap_eV": 0.74, "magnetic_order": "antiferromagnetic"}, "notes_on_the_results": {"notes": ["The remaining notes are on the crystal's structure and ground state.", "The crystal's relaxation began in space group Fmm2 with 8 atoms in the primitive cell, and didn't keep that symmetry.", "The lowest calculated mixture of competing phases rests on the fitted energy of Co, with which that metal's compounds are usually off by 0.1 eV for each of its atoms, and seldom by over 0.3. Alloys and other metal-rich compounds of Co are left out in r²SCAN+U, and one of them might lower the mixture.", "The pattern of the opposed spins is in doubt, since the order that was lowest in rougher runs seems to lack a change of structure by which the ground state gained.", "Against the structure on which the magnetic orders were first compared, the lowest one's relaxation strains the crystal by up to 5.1% and shifts atoms by up to 0.46 Å."]}, "run_times": {"this_property": ["HSE06 single point with band energies (16 atoms, 45 k-points, bands at 5 k-points, spin-polarised): 75 s on 16 vCPUs (AMD EPYC)."]}}